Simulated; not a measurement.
{"formula": "Ho2Ti2O7", "space_group": "Fd-3m", "property": "electric field gradients and quadrupole couplings", "method": {"name": "r²SCAN", "program": "our DFT code", "known_error": "In our tests on 74 crystals, 83 quadrupole couplings of various elements lay typically 10% from the measured ones, and within 25% four times in five, though small ones can be far off."}, "notes": ["The gradients are for atoms at rest. Vzz is the tensor's principal value of largest size. A coupling is the size of eQVzz/h, for the isotope's tabulated quadrupole moment Q (Stone, IAEA, INDC(NDS)-0833, 2021). A site's number counts its element's sites in the structure's order.", "Any hyperfine field from the 4f moments of Ho is left out.", "The remaining notes are on the crystal's structure and ground state.", "A real form can lie above another if it is made at high pressure or temperature. DFT can also misrank two forms, as r²SCAN puts rutile above anatase, and hcp Co above bcc.", "Ho is calculated as trivalent, with its 4f electrons held in the core, so their moment and levels are left out. Its PAW file is pslibrary's, regenerated with an added f projector that was set by agreement with VASP.", "The gap in r²SCAN is usually too narrow, but the 4f levels that are left out, above all Pr's and Tb's, can really lie inside a wide gap, and make the real one narrower still."], "caution": "Some of these results are doubtful; see the notes after them.", "structure": {"origin_choice": 2, "cell": {"a": 10.054}, "sites": [["Ho", "16c", 0, 0, 0], ["Ti", "16d", 0.5, 0.5, 0.5], ["O", "8a", 0.125, 0.125, 0.125], ["O", "48f", 0.4192, 0.125, 0.125]], "relaxed_in": "r²SCAN", "starting_structure": "a calculated one from the Materials Project"}, "values": {"sites": {"Ho": {"Vzz_1e21_V_per_m2": null}, "Ti": {"Vzz_1e21_V_per_m2": 4.7, "asymmetry": 0.0, "Vzz_axis": "along ⟨111⟩", "isotope": "49Ti", "quadrupole_coupling_size_MHz": 28.1, "highest_NQR_line_MHz": 6.01}, "O1": {"Vzz_1e21_V_per_m2": 0.0}, "O2": {"Vzz_1e21_V_per_m2": 1.2, "asymmetry": 0.81, "isotope": "17O", "quadrupole_coupling_size_MHz": 0.744, "highest_NQR_line_MHz": 0.203}}}, "ground_state": {"method": "r²SCAN", "program": "our DFT code", "energy_above_hull_meV_per_atom": 14, "magnetic_order_without_4f_moments": "none"}, "notes_on_the_results": {"notes": ["In 10²¹ V/m², Vzz comes out as −28.9 (asymmetry 0.00) at Ho. That isn't given as a value, since the 4f electrons are frozen as a round shell, which leaves out their own gradient.", "Among the atoms of Ti, Vzz lies along 4 different directions.", "Where the asymmetry is near 1, Vzz's sign and axis say little.", "The remaining notes are on the crystal's structure and ground state.", "The crystal lies 14 meV per atom above another structure of this formula, one from the Materials Project in space group P2_1."]}, "run_times": {"this_property": ["Our DFT code, r²SCAN single point with electric field gradients (22 atoms, 6×6×6 k-mesh): 11 s on 4 vCPUs (AMD EPYC)."]}}